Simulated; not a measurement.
{"formula": "CoNi2", "space_group": "C2/m", "property": "plasma frequency and Fermi velocity", "method": {"name": "r²SCAN", "program": "The DFT code and BoltzTraP2 26.3.1", "known_error": "In our tests on 28 metals, its plasma frequencies missed the measured ones by 13% in the median and were mostly too high, most of all in the magnets Fe and FeSn, at 1.7 and 2.6 times the measured."}, "notes": ["BoltzTraP2 interpolated the bands from 2341 irreducible k-points. The sums over the Fermi surface are at 300 K, without spin–orbit coupling. The plasma frequency is Drude's, unscreened. All electrons are taken to have one mean free path λ, which isn't calculated. Correlations that make electrons heavier are left out.", "These are the figures of the magnetic order that is given, and can change much with that order.", "The remaining notes are on the crystal's structure and ground state.", "r²SCAN puts the magnetic metals Cr, Fe and Co too low in energy beside many of their compounds, so one that has been made can seem unstable, most of all where that element is among its competing phases.", "r²SCAN can give a metal moments that are too large, or that the real one lacks, and can choose the wrong order."], "values": {"plasma_frequency_eV": 6.5, "rms_fermi_velocity_1e5_m_per_s": 4.54, "resistivity_times_mean_free_path_1e-16_ohm_m2": 7.28, "lowest_plasma_frequency_eV": 6.2, "highest_plasma_frequency_eV": 6.84, "resistivity_times_mean_free_path_along_best_axis_1e-16_ohm_m2": 6.19, "resistivity_times_mean_free_path_along_worst_axis_1e-16_ohm_m2": 8.43, "spin_polarisation_of_current_percent": 59}, "structure": {"cell": {"a": 7.703, "b": 3.503, "c": 4.915, "beta": 107.06}, "sites": [["Co", "4i", 0.1688, 0, 0.0823], ["Ni", "4i", 0.1682, 0, 0.583], ["Ni", "4i", 0.499, 0, 0.2483]], "relaxed_in": "r²SCAN", "starting_structure": "a calculated one from the Alexandria database"}, "ground_state": {"method": "r²SCAN", "program": "dft", "energy_above_hull_meV_per_atom": 15, "magnetic_order": "ferromagnetic"}, "notes_on_the_results": {"notes": ["The plasma frequency is 6.84 eV at 20° from [10−1], 6.44 at 6° from [101] and 6.20 along b, with a root mean square of 6.50.", "The resistivity times λ is 6.19 × 10⁻¹⁶ Ω m² at 20° from c, 7.58 along [101] and 8.43 along b, with a harmonic mean of 7.28.", "The mean plasma frequency is 5.80 eV for the majority spin and 2.94 eV for the minority spin, which add in squares. In these sums the two spins have 0.14 and 0.69 states per eV and atom, with root-mean-square velocities of 9.95 and 2.25 × 10⁵ m/s. With one relaxation time, the current's spin polarisation is 59%, in favour of the majority spin.", "The remaining notes are on the crystal's structure and ground state.", "Another structure of this formula, one from Alexandria in space group Immm, lies 9 meV per atom below the crystal."]}, "run_times": {"this_property": ["r²SCAN single point with band energies, 9 runs (6 atoms, 1,600 k-points, spin-polarised): from 23 s (bands at 320 k-points) to 31 s (bands at 585 k-points) on 16 vCPUs (AMD EPYC), summing to 3.9 min.", "BoltzTraP2, band interpolation and Boltzmann transport, 3 runs (6 atoms, 13 bands): from 24 s (349 irreducible k-points) to 34 s (2,341 irreducible k-points) on 4 vCPUs (AMD EPYC), summing to 84 s.", "Together these used 68 vCPU-minutes."]}}